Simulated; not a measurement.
{"formula": "Cu4SnP10", "space_group": "R3m", "property": "point defect", "of": {"defect": "N on P's site", "site": ["P", "9b", 0.1631, 0.8369, 0.832]}, "method": {"name": "HSE06 supercell at one k-point, with the atoms held where r²SCAN left them after a search in PBEsol, and corrected for its size", "program": "VASP 6.6.1, with our DFT code for the band gap and the permittivities, our DFT code for the step to the valence-band top, and pydefect 0.10.1 for the correction", "known_error": "This sort of defect wasn't checked systematically, but donors' levels deeper than 0.1 eV were 0.3 eV from measured ones on average, and anion vacancies' 0.5 eV. Any check of this hybrid's levels against measurement, here or in the notes, used r²SCAN's step from the supercell's highest filled level to the valence-band top. None was repeated with the hybrid's own step, which is used here. That step is calculated in our DFT code, and is taken to be the same in VASP."}, "notes": ["An electron that might trap itself beside it wasn't sought. Only the nearest neighbours are listed, so longer bonds may be left out."], "values": {"host_band_gap_eV": 1.04, "stable_charges": [0], "transition_levels": []}, "structure": {"cell": {"a": 7.276, "c": 17.762}, "sites": [["Cu", "3a", 0, 0, 0], ["Cu", "9b", 0.1632, 0.8368, 0.2067], ["Sn", "3a", 0, 0, 0.4279], ["P", "3a", 0, 0, 0.873], ["P", "9b", 0.1631, 0.8369, 0.832], ["P", "9b", 0.1647, 0.8353, 0.7092], ["P", "9b", 0.1713, 0.8287, 0.3326]], "relaxed_in": "r²SCAN", "starting_structure": "a calculated one from the Materials Project"}, "ground_state": {"method": "r²SCAN", "program": "our DFT code", "energy_above_hull_meV_per_atom": 0, "magnetic_order": "none"}, "notes_on_the_results": {"notes": ["Charges from +2 to −2 were calculated, in a supercell of 60 atoms whose images lie 10.3 Å apart. There, at one mean-value k-point, away from Γ, VASP relaxed 17 defect structures with PBEsol, and then, with r²SCAN, the best at each charge that the defect held. A relaxation stops, often at its first step in the second functional, once it is predicted to gain under 4 meV more in the first or 8 meV in the second, and that gain is counted. One that runs out of steps may have up to 50 meV left. The size correction (after Kumagai and Oba) uses a static permittivity of 15.1 to 16.4 by axis. Of three sites it is on the one that is lowest at a charge of 0, by 0.22 and 0.23 eV in PBEsol. Its other charges were started only there, and on another site its levels may differ. Of the four sites that P has, only three were calculated.", "VASP then ran HSE06 on three of the defect's structures and on the perfect cell, with the atoms held. Those are the states that were stable in r²SCAN or might become so, and the hybrid hasn't tested any other charge. The valence-band top is the perfect cell's highest level, moved by HSE06's own step from its k-point to the true top, and the gap of 1.0 eV is HSE06's by our DFT code. These values leave out spin–orbit coupling, which hardly changes the ground state's gap. The step from the perfect cell's highest filled level to the valence-band top is 0.20 eV, by two HSE06 runs in our DFT code on r²SCAN's structures: the perfect supercell at its one k-point, and the crystal's own cell on a k-mesh. Having only one k-point shifts that level, usually downwards through the exact exchange, and counting the step from it cancels that error.", "The defect is neutral at every Fermi level, with no level found in the gap. No positive state was found to be stable in the gap (though the crossing (+1/0) lies only 0.01 eV inside the valence band). No negative state was found to be stable in the gap.", "Counting from the valence-band top, the study from r²SCAN's energies, in the same gap, has no level in the gap.", "At a charge of 0, it has 2 P at 1.76 Å and 2 Cu at 2.08 Å, where P had 2 P at 2.18 Å and 2 Cu at 2.23 Å.", "The remaining notes are on the crystal's structure and ground state.", "At its size, the gap in r²SCAN is typically 20 to 40% too narrow, by our tests, and can be under half the real one."]}, "run_times": {"this_property": ["Our DFT code, r²SCAN single point (15 atoms, 50 k-points): 9 s on 4 vCPUs (Intel Xeon Platinum 8488C).", "Our DFT code, HSE06 single point with band energies (15 atoms, 4×4×4 k-mesh, bands at 2 k-points): 75 s on 16 vCPUs (AMD EPYC).", "Our DFT code, r²SCAN single point with band energies (15 atoms, 4×4×4 k-mesh, bands at 4 k-points): 8 s on 4 vCPUs (AMD EPYC).", "Our DFT code, r²SCAN DFPT Γ-point phonons, permittivity and Born charges with their ground state (15 atoms, 108 k-points, 6×6×6 k-mesh for the density and further k-points of its own for the field's response): 2.6 min on 16 vCPUs (AMD EPYC).", "pydefect, finite-size charge corrections, 16 runs: 2 to 3 s each on 4 vCPUs, summing to 42 s.", "Our DFT code, HSE06 single point of the perfect supercell for the step to the valence-band top (60 atoms, 1 k-point): 28 s on 16 vCPUs (Intel Xeon).", "Our DFT code, HSE06 single point with band edges for the step to the valence-band top (15 atoms, 125 k-points): 35 s on 16 vCPUs (Intel Xeon).", "Its runs, timed or not, include those on the perfect crystal, and the semilocal search for the defect's structures."]}}